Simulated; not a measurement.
{"formula": "Na2HgGaF8", "space_group": "Cmmm", "property": "band gap", "method": {"name": "HSE06, without phonons or spin–orbit coupling, but for the values that name the coupling", "program": "dft", "known_error": "We have no test on such magnets, and in our tests on 44 magnetic insulators of 3d metals HSE06 missed the measured gap by 0.7 eV on average."}, "notes": ["Whether the gap is direct is judged in the zone of the magnetic cell, which is twice as large as the crystal's primitive cell and folds its bands.", "That is with the moments along c, and is only an estimate, since a magnet's band edges may be other states in the two methods.", "The remaining notes are on the crystal's structure and ground state.", "r²SCAN can choose the wrong magnetic order, or give one to a crystal that really has none."], "structure": {"cell": {"a": 6.845, "b": 7.147, "c": 6.677}, "sites": [["Na", "4k", 0, 0, 0.2692], ["Hg", "2b", 0.5, 0, 0], ["Ga", "2c", 0.5, 0, 0.5], ["F", "4g", 0.2054, 0, 0], ["F", "4h", 0.232, 0, 0.5], ["F", "8n", 0, 0.3189, 0.2828]], "relaxed_in": "r²SCAN", "starting_structure": "a calculated one from the Alexandria database"}, "values": {"band_gap_eV": 1.9, "gap_type": "direct", "least_direct_gap_eV": 1.9, "band_gap_with_spin_orbit_eV": 1.86, "sizes_of_the_largest_moments_within_atomic_spheres_μB": {"Hg": 0.34, "F": 0.17}}, "ground_state": {"method": "r²SCAN", "program": "dft", "energy_above_hull_meV_per_atom": 37, "band_gap_eV": 0.78, "band_gap_with_spin_orbit_eV": 0.74, "magnetic_order": "antiferromagnetic"}, "notes_on_the_results": {"notes": ["The gap with spin–orbit coupling is HSE06's, less the 0.04 eV that the coupling takes from the gap in r²SCAN on this structure."]}, "run_times": {"this_property": ["HSE06 single point with band energies (24 atoms, 30 k-points, bands at 10 k-points, spin-polarised): 2.6 min on 16 vCPUs (Intel Xeon)."]}}